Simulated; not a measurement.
{"formula": "Cu5Zn7In", "space_group": "Imm2", "property": "relaxed structure and formation energy", "method": {"name": "r²SCAN", "program": "dft", "known_error": "On alloys and other crystals with few anions or none in our tests, it missed measured formation enthalpies by 0.05 eV per atom and volumes by 1.5% on average. Its competing phases and elements may have used any of our builds. Put on one zero, their energies agreed within 0.13 meV per atom in nine of ten, but about one magnetic run in fifty ended in another state."}, "notes": ["A learned potential took the relaxation's first steps, and DFT finished it. No distortion of lower symmetry was looked for, except any that an order of spins or orbitals brings, so the crystal may be unstable against one.", "The hull is built from a list of measured and predicted phases of these elements, in the same method. Most of those were relaxed by a learned potential and then loosely by DFT, which in a few left the potential's cell as it was.", "In our tests the cohesive energies of 22 transition metals missed by 0.4 eV per atom on average, and a compound carries its elements' errors in proportion.", "The states at the Fermi level are averaged over about 0.1 eV.", "A label such as Cu1 counts that element's sites, in the structure's order.", "The formation energy is relative to fcc Cu, hcp Zn and tetragonal In.", "Our list of phases has no other structure of this formula, so none was compared."], "values": {"formation_energy_eV_per_atom": -0.053, "energy_above_hull_meV_per_atom": 67, "cohesive_energy_eV_per_atom": 2.53, "band_gap_eV": 0.0, "states_at_fermi_level_per_eV_per_atom": 0.16, "unenhanced_sommerfeld_coefficient_mJ_per_K2_per_mol_of_atoms": 0.37, "density_g_per_cm3": 8.22, "volume_Å3_per_atom": 13.83, "magnetic_order": "none", "dimensions_of_bonding": 3, "is_polar": true, "nearest_neighbours_Å": {"Cu–Cu": 2.45, "Cu–Zn": 2.47, "Zn–In": 2.87}, "neighbours": {"Cu1": "4 Cu at 2.48 Å, 6 Zn (2 at 2.63, 2 at 2.64 and 2 at 2.67 Å) and 2 In at 3.06 Å [distorted icosahedron]", "Cu2": "3 Cu (1 at 2.45, 1 at 2.47 and 1 at 2.48 Å), 7 Zn at 2.47 to 2.64 Å and 2 In at 3.19 and 3.33 Å [distorted icosahedron]", "Zn1": "4 Cu at 2.47 Å, 6 Zn (4 at 2.66 and 2 at 2.72 Å) and 2 In at 3.19 Å [distorted icosahedron]", "Zn2": "4 Cu at 2.59 Å, 9 Zn at 2.63 to 3.11 Å and 1 In at 3.03 Å", "Zn3": "6 Cu (4 at 2.61 and 2 at 2.67 Å), 7 Zn (1 at 2.63, 2 at 2.79 and 4 at 3.05 Å) and 1 In at 2.87 Å", "Zn4": "5 Cu (2 at 2.57, 1 at 2.63 and 2 at 2.64 Å), 8 Zn at 2.60 to 3.11 Å and 1 In at 2.99 Å", "Zn5": "5 Cu (2 at 2.47, 2 at 2.50 and 1 at 2.64 Å), 5 Zn (1 at 2.66, 2 at 2.72 and 2 at 2.79 Å) and 2 In at 3.06 Å [distorted icosahedron]", "In": "10 Zn at 2.87 to 3.19 Å and 10 Cu (2 at 3.06, 4 at 3.19 and 4 at 3.33 Å)"}, "lowest_mixture_of_other_formulas": [{"formula": "Cu5Zn8", "space_group": "I-43m", "share_of_atoms": 0.868, "formation_energy_eV_per_atom": -0.126, "structure_is_from": "the Materials Project"}, {"formula": "CuIn2", "space_group": "Fm-3m", "share_of_atoms": 0.115, "formation_energy_eV_per_atom": -0.078, "structure_is_by_analogy": true}, {"formula": "Cu3Zn", "space_group": "Pm-3m", "share_of_atoms": 0.016, "formation_energy_eV_per_atom": -0.076, "structure_is_by_analogy": true}], "energy_above_that_mixture_meV_per_atom": 67}, "structure": {"cell": {"a": 4.92, "b": 8.566, "c": 8.534}, "sites": [["Cu", "2a", 0, 0, 0], ["Cu", "8e", 0.2487, 0.2496, 0.4765], ["Zn", "2a", 0, 0, 0.4514], ["Zn", "2b", 0, 0.5, 0.0693], ["Zn", "2b", 0, 0.5, 0.3778], ["Zn", "4d", 0, 0.1517, 0.7319], ["Zn", "4d", 0, 0.2124, 0.2238], ["In", "2b", 0, 0.5, 0.7139]], "relaxed_in": "r²SCAN", "before_relaxation": {"source": "a calculated one from the Alexandria database", "space_group": "Imm2", "cell": {"a": 4.975, "b": 8.797, "c": 8.659}, "sites": [["Cu", "2a", 0, 0, 0], ["Cu", "8e", 0.2489, 0.2491, 0.4782], ["Zn", "2a", 0, 0, 0.4518], ["Zn", "2b", 0, 0.5, 0.0722], ["Zn", "2b", 0, 0.5, 0.3808], ["Zn", "4d", 0, 0.1517, 0.7335], ["Zn", "4d", 0, 0.2116, 0.2252], ["In", "2b", 0, 0.5, 0.7171]]}}, "notes_on_the_results": {"notes": ["No lower state came from starting with parallel spins."]}, "run_times": {"relaxation_and_ground_state": ["The learned potential PET-MAD, first guess at the structure, which DFT may not use (13 atoms): 11 s on 4 vCPUs (AMD EPYC).", "r²SCAN single point, 4 runs (13 atoms): from 25 s (160 k-points, light settings) to 46 s (160 k-points, spin-polarised, light settings) on 4 vCPUs (Intel Xeon), summing to 2.5 min.", "r²SCAN single point (13 atoms, 500 k-points): 21 s on 16 vCPUs (Intel Xeon).", "r²SCAN relaxation, 2 runs (13 atoms): 38 s (500 k-points, 4 steps) and 44 s (256 k-points, 5 steps) on 16 vCPUs (Intel Xeon).", "r²SCAN single point with band energies (13 atoms, 256 k-points, bands at 228 k-points): 36 s on 16 vCPUs (Intel Xeon).", "Together these used 48 vCPU-minutes."]}}